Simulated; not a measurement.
{"formula": "FePtSnO6", "space_group": "P4_2nm", "property": "band gap", "method": {"name": "HSE06, without phonons or spin–orbit coupling", "program": "dft", "known_error": "In our tests on 44 magnetic insulators of 3d metals, HSE06 missed the measured gap, mostly an edge of absorption, by 0.7 eV on average, and was usually too wide."}, "notes": ["Whether the gap is direct is judged in the zone of the magnetic cell, which is twice as large as the crystal's primitive cell and folds its bands.", "HSE06 with spin–orbit coupling isn't set up here for magnets.", "Spin–orbit coupling, which is left out, may change this gap.", "The remaining notes are on the crystal's structure and ground state.", "r²SCAN+U can choose the wrong magnetic order, or give one to a crystal that really has none."], "caution": "Some of these results are doubtful; see the notes after them.", "values": {"band_gap_eV": 0.81, "gap_type": "indirect", "least_direct_gap_eV": 0.94, "band_gap_with_spin_orbit_eV": null, "sizes_of_the_largest_moments_within_atomic_spheres_μB": {"Fe": 4.04, "Pt": 0.33, "O": 0.24}}, "structure": {"cell": {"a": 4.619, "c": 9.461}, "sites": [["Fe", "2a", 0, 0, 0], ["Pt", "2a", 0, 0, 0.3321], ["Sn", "2a", 0, 0, 0.6647], ["O", "4c", 0.188, 0.188, 0.1663], ["O", "4c", 0.1951, 0.1951, 0.4926], ["O", "4c", 0.2017, 0.2017, 0.8344]], "relaxed_in": "r²SCAN+U (U = 2.5 eV on Fe)", "starting_structure": "a calculated one from the Alexandria database"}, "ground_state": {"method": "r²SCAN+U", "program": "dft", "energy_above_hull_meV_per_atom": 54, "band_gap_eV": 0.0, "band_gap_with_spin_orbit_eV": 0.0, "magnetic_order": "antiferromagnetic"}, "notes_on_the_results": {"notes": ["HSE06 can hold up moments and open a false gap in a compound of a 4d or 5d metal that is really a metal, as many ruthenates and molybdates are.", "The structure was relaxed as a metal's, since r²SCAN+U leaves it no gap.", "The remaining notes are on the crystal's structure and ground state.", "The crystal comes out as a metal with its U, which suits insulators: a U favours moments, and an order of charges or orbitals that would open a gap can be missed."]}, "run_times": {"this_property": ["HSE06 single point with band energies, 4 runs (36 atoms, 32 k-points, spin-polarised): from 97 s (bands at 6 k-points) to 1.9 min (bands at 5 k-points) on 32 vCPUs (AMD EPYC), summing to 7.0 min.", "PBEsol+U single point, 2 runs (36 atoms, 9 k-points, spin-polarised): 15 to 17 s each on 4 vCPUs (AMD EPYC).", "PBEsol+U search for the lowest filling of the orbitals (36 atoms, 9 k-points, spin-polarised, light settings): 69 s on 4 vCPUs (AMD EPYC).", "Together these used 3.8 vCPU-hours."]}}